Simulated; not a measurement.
{"formula": "RbTmSnBr6", "space_group": "P312", "property": "orbital make-up of the electronic states", "method": {"name": "r²SCAN+rVV10, with Löwdin's projections of the states", "program": "our DFT code", "known_error": "In our tests on 61 crystals, our DFT code and VASP agreed within 0.05 eV on a centre and 1 point on a share nine times in ten, but another choice of orbitals often changes a share by 10 to 60% of itself, and typically moves a centre by 0.1 eV, or by 0.3 for an early metal's d and 0.7 for a metal's p."}, "notes": ["Our DFT code projects the states on free atoms' orbitals, made orthogonal by Löwdin's method, and our own script averages over energy, so counts and shares are approximate.", "A shell's centre is the mean energy of the middle 80% of its filled states, over all its element's atoms, and its marks are the means around their 10% and 90% points. Its count includes its share of the bonds, so a formally empty shell has one too.", "Energies are from the valence-band top, and states are counted down to −17 eV. A shell may have gaps between its marks, so its centre is a mean and needn't be a level. Weight in a distant band can pull a mark far out, and the centre too.", "The shares of the highest filled and the lowest empty state are means over any states that are degenerate with them. Those within 0.3 eV can differ, since a flatter band nearby can outweigh that state.", "The rest of the states lies in shells that aren't named, such as most elements' outer s, or in no orbital, as between the atoms. Most metals' empty p shells aren't projected on, so their neighbours' counts and shares take in part of that weight.", "The d shell of Tm is wide enough to take in part of the neighbours' states, so its weight in the filled states can be too high.", "These states are calculated without spin–orbit coupling, which would split Br 4p, Rb 4p and Sn 5p.", "The remaining notes are on the crystal's structure and ground state.", "Tm is calculated as trivalent, with its 4f electrons held in the core, so their moment and levels are left out. Its PAW file is pslibrary's, regenerated with an added f projector that was set by agreement with VASP.", "Tm's empty 4f level may really lie below the conduction band, and narrow the gap.", "The gap in r²SCAN+rVV10 is usually too narrow, unless a real 4f level lies inside it.", "With spin–orbit coupling a gap in r²SCAN+rVV10 is usually too narrow, so it needn't be nearer the real one than the gap without.", "The ground state's values with spin–orbit coupling are our DFT code's without it, plus the changes that VASP finds in r²SCAN, since our DFT code can't add it with our PAW files that hold 4f electrons in the core."], "caution": "The crystal's structure or ground state is in some doubt; see the notes after the results.", "structure": {"cell": {"a": 7.476, "c": 6.995}, "sites": [["Rb", "1a", 0, 0, 0], ["Tm", "1d", "1/3", "2/3", 0.5], ["Sn", "1f", "2/3", "1/3", 0.5], ["Br", "6l", 0.0214, 0.3838, 0.2689]], "relaxed_in": "r²SCAN+rVV10", "starting_structure": "a calculated one from the Alexandria database"}, "values": {"filled_shells": {"Rb 4p": {"electrons_per_atom": 6.0, "centre_eV": -9.88, "lower_mark_eV": -9.9, "upper_mark_eV": -9.9}, "Tm 5d": {"electrons_per_atom": 1.7, "centre_eV": null, "lower_mark_eV": null, "upper_mark_eV": -1.6}, "Sn 5s": {"electrons_per_atom": 2.0, "centre_eV": -4.65, "lower_mark_eV": -6.8, "upper_mark_eV": -0.1}, "Sn 5p": {"electrons_per_atom": 1.4, "centre_eV": null, "lower_mark_eV": null, "upper_mark_eV": -2.1}, "Br 4p": {"electrons_per_atom": 5.4, "centre_eV": -2.14, "lower_mark_eV": -3.3, "upper_mark_eV": -1.2}}, "shares_within_0.3_eV_of_the_valence_band_top_percent": {"Br 4p": 66, "Sn 5s": 28, "Tm 5d": 3, "the rest": 2}, "shares_within_0.3_eV_of_the_conduction_band_bottom_percent": {"Sn 5p": 59, "Tm 5d": 18, "Br 4p": 12, "the rest": 12}, "shares_of_the_highest_filled_state_percent": {"Br 4p": 67, "Sn 5s": 28, "Tm 5d": 3, "the rest": 1}, "shares_of_the_lowest_empty_state_percent": {"Sn 5p": 65, "Tm 5d": 14, "Br 4p": 10, "the rest": 11}}, "ground_state": {"method": "r²SCAN+rVV10", "program": "our DFT code", "energy_above_hull_meV_per_atom": 31, "magnetic_order_without_4f_moments": "none"}, "notes_on_the_results": {"notes": ["Part of Tm 5d lies far down, among the s bands, which pull its lower mark down to −14.3 eV, and can pull its centre too, which comes out at −3.90 eV, so neither is given as a value.", "Part of Sn 5p lies far down, among the s bands, which pull its lower mark down to −14.3 eV, and can pull its centre too, which comes out at −4.18 eV, so neither is given as a value.", "The highest energy at which Rb 4p holds most of the states is −9.85 eV, and the next band begins 3.50 eV above that.", "The remaining notes are on the crystal's structure and ground state.", "The ground state's band edges weren't searched for again with spin–orbit coupling, so its gap with that may be too wide."]}, "run_times": {"this_property": ["Our DFT code, r²SCAN+rVV10 single point with density of states (9 atoms, 4×4×4 k-mesh, 648-point k-mesh for the density of states): 28 s on 16 vCPUs (Intel Xeon)."]}}